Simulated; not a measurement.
{"formula": "YAu2Al", "space_group": "P6_3/mmc", "property": "Mössbauer parameters", "of": {"nucleus": "197Au"}, "method": {"name": "r²SCAN", "program": "dft", "known_error": "Those of linear gold(I) were 11 to 38% too small, and those of square-planar gold(III) up to 1.9 mm/s off, most of all where the measured one is near zero."}, "notes": ["Spin–orbit coupling is left out, which can move the gradients at and beside Au. In our tests it moved some heavy elements' by next to nothing, and Bi's in Bi₂Se₃ by over half.", "The line was fitted to shifts from −1.47 to +2.45 mm/s, so one outside that range may be further off."], "structure": {"cell": {"a": 4.5, "c": 9.151}, "sites": [["Y", "2c", "1/3", "2/3", 0.25], ["Au", "4f", "1/3", "2/3", 0.5834], ["Al", "2a", 0, 0, 0]], "relaxed_in": "r²SCAN", "starting_structure": "a calculated one from the Alexandria database"}, "values": {"sites": {"Au": {"isomer_shift_mm_per_s": null, "quadrupole_splitting_mm_per_s": 0.44, "Vzz_1e21_V_per_m2": 4.11, "asymmetry": 0, "Vzz_axis": "along c"}}}, "ground_state": {"method": "r²SCAN", "program": "dft", "energy_above_hull_meV_per_atom": 16, "magnetic_order": "none"}, "notes_on_the_results": {"notes": ["The parameters are for atoms at rest. Velocities are for the γ ray of 77.3 keV. The splitting has the sign of eQVzz, for the ground level's tabulated quadrupole moment Q of +547 mb (Stone, IAEA, INDC(NDS)-0833, 2021).", "At Au the isomer shift comes out as +4.31 mm/s.", "By Löwdin's projections in the DFT code, Au's d orbitals hold 9.58 electrons, and dxy + dx²−y² − (dxz + dyz)/2 − dz² is −0.02, with z along the axis of Vzz. These counts move charge from anions to cations, so they compare only between sites with like neighbours, and to about 0.03 electron. A positive imbalance makes Vzz more positive, but uneven p orbitals, which aren't counted, often outweigh it.", "The isomer shift is against a source in Pt, from the density at the nucleus by a straight line that is fitted to the measured shifts of 12 sites. It misses those by nearly a fifth of their range, so the shift isn't given as a value."]}, "run_times": {"this_property": ["r²SCAN single point with electric field gradients (8 atoms, 2,916 k-points): 31 s on 4 vCPUs (Intel Xeon).", "r²SCAN single point with electric field gradients on a coarser k-mesh as a check (8 atoms, 1,372 k-points): 28 s on 4 vCPUs (Intel Xeon).", "r²SCAN single point (8 atoms, 726 k-points): 15 s on 4 vCPUs (AMD EPYC).", "Together these used 4.9 vCPU-minutes."]}}